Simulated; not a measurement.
{"formula": "LiRuF4", "space_group": "P2_1/c", "property": "magnetic ground state among collinear orders", "method": {"name": "r²SCAN", "program": "dft", "known_error": "On insulators without a U in our tests, it told rightly whether a magnet has a net moment or is an antiferromagnet in 124 of 135, missed measured ordered moments by 0.4 μB on average, and gave an order to 9 of 22 that really have none. Its competing phases and elements may have used any of our builds. Put on one zero, their energies agreed within 0.13 meV per atom in nine of ten, but about one magnetic run in fifty ended in another state."}, "notes": ["The moments are spins alone, and a site's is that within a sphere whose radius is about 0.4 of its atom's shortest bond. That holds only a third to three quarters of a 4d or 5d ion's spin.", "A label such as F1 counts that element's sites, in the structure's order."], "caution": "Some of these results are doubtful; see the notes after them.", "values": {"magnetic_order": "ferromagnetic", "kind_of_order_is_decided_in_this_method": false, "net_moment_μB_per_formula_unit": 1.0, "magnetisation_T": 0.17, "site_moments_μB": {"Ru": 0.63, "F1": 0.05}, "list_of_orders": [{"order": "spins opposed in none of the Ru–Ru pairs at 3.64 Å, none at 4.73 Å and all at 5.51 Å", "energy_meV_per_magnetic_atom": -0.2}, {"order": "parallel spins", "energy_meV_per_magnetic_atom": 0}, {"order": "spins opposed in 1/4 of the Ru–Ru pairs at 3.64 Å, half at 4.73 Å and all at 5.51 Å", "energy_meV_per_magnetic_atom": 1.8}, {"order": "spins opposed in half of the Ru–Ru pairs at 3.64 Å, all at 4.73 Å and all at 5.51 Å", "energy_meV_per_magnetic_atom": 3.6}, {"order": "spins opposed in all of the Ru–Ru pairs at 3.64 Å, none at 4.73 Å and none at 5.51 Å", "energy_meV_per_magnetic_atom": 7.1}]}, "structure": {"cell": {"a": 5.51, "b": 4.726, "c": 5.549, "beta": 112.4}, "sites": [["Li", "2a", 0, 0, 0], ["Ru", "2d", 0.5, 0, 0.5], ["F", "4e", 0.1521, 0.1788, 0.3573], ["F", "4e", 0.3592, 0.6784, 0.6365]], "relaxed_in": "r²SCAN", "starting_structure": "a calculated one from the Alexandria database"}, "ground_state": {"method": "r²SCAN", "program": "dft", "energy_above_hull_meV_per_atom": 34}, "notes_on_the_results": {"notes": ["By their coarse meshes of k-points, the list's energies can be several meV off.", "The magnetic order is undecided, since the lowest states are too close to rank with confidence. One of them has opposed spins and no net moment, and the values are for another.", "No state is clearly lower than this one, of those found from 12 collinear starts. The list's distances and energies, per Ru, are from rougher runs with fewer k-points, on the structure relaxed from parallel spins. With the full k-points, and relaxed only where that promised a gain, the best other state lies 0.2 meV per Ru lower. That is so slight that parallel spins are shown by convention. In the rougher runs, an opposed order at +3.8 meV per Ru has a gap in r²SCAN that is 0.07 eV wider than parallel spins'. The list leaves out further states, from +3.6 up.", "Without a U, the gap in r²SCAN of a compound with moments on an open d shell can be several times too narrow.", "The ground state leaves out spin–orbit coupling, which is strong on Ru, and can change or remove the moments, and with them the order and any gap."]}}